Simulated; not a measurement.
{"material": "amorphous Hf₃₄Al₃₁Si₂₉La₆ oxynitride with 13% N", "family": "amorphous high-κ oxides", "design": {"base": "Hf", "second": "Al", "second_percent": 31, "third": "Si", "third_percent": 29, "fourth": "La", "fourth_percent": 6, "nitrogen": 13}, "nominal_atomic_percent": {"Al": 11.46, "Hf": 12.57, "La": 2.22, "N": 8.19, "O": 54.83, "Si": 10.72}, "method": "The learned potential PET-MAD-S 1.6 cooled 6 melts of about 100 atoms (starting temperature 4100 to 4500 K) at 90 to 98 K/ps, with its pressure corrected to DFT's, to 45% of their starting temperature, and then to 300 K in a few ps. r²SCAN+rVV10 then relaxed each glass's atoms and volume at 0 K. Springs kept the hot anions from pairing. So fast a quench leaves more disorder than a real glass has, and the composition may really crystallise or unmix. VASP then calculated the cells in r²SCAN+rVV10 at one k-point, without spin. A cell counts as relaxed if no force is over 0.15 eV/Å. A learned potential proposes how the ions follow a strain or a field, and directions in which it slides are pinned. That can leave one cell's modulus a fifth too high. The moduli are Voigt's averages, an upper bound. Neighbours are counted within 1.32 times the cation's usual distance to its three nearest anions, and their means are over the cations. The mean bond length averages each kind of bond's median. The formation energy is from the elements' crystals and molecules, whose runs had their own cutoff and k-meshes, with no correction. The electrons' responses are plain r²SCAN's. The spectrum is of independent electrons on a finer mesh, with the empty bands raised by HSE06's shift. Tauc's line is fitted where α is 30,000 to 200,000 per cm, and no gap is given where it ends well below the cells' lowest transitions. The index is at 633 nm, from ε∞ in a finite field, with that spectrum's dispersion.", "check_against_measurements": {"summary": "Against measurements on dense films and bulk glasses of oxides and oxynitrides, this method's mean error, and its root-mean-square error in a change, were: density 1% low and 5% (45 cases); Young's modulus 18% low and 21% (29 cases); index 1% high and 3% (34 cases); dielectric constant κ 3% low and 37% (76 cases); Tauc gap 13% low and 23% (31 cases, and 1 with no value). Over amorphous materials of all sorts, they were 1% high and 2% for 50 bond lengths, and 1% high and 13% for 53 coordination numbers. No formation energy or thermal conductivity was compared.", "properties": {"density": {"bar": "met", "least_change_taken_as_resolved": "12%"}, "Young's modulus": {"bar": "missed, with an error in a change of 21% (23% among films), against a bar of 11% and 64% for predicting no change", "least_change_taken_as_resolved": "26%"}, "refractive index": {"bar": "missed, with an error in a change of 4.1% among films, against a bar of 3.5% and 19% for predicting no change", "least_change_taken_as_resolved": "7%"}, "dielectric constant κ": {"bar": "missed, with an error in a change of 37% (45% among films), against a bar of 15% and 90% for predicting no change", "least_change_taken_as_resolved": "57%"}, "Tauc gap": {"bar": "missed, with an error in a change of 23%, against a bar of 9% and 39% for predicting no change", "least_change_taken_as_resolved": "26%"}, "mean bond length": {"bar": "missed, with an error in a change of 2.7% among films, against a bar of 2% and 22% for predicting no change", "least_change_taken_as_resolved": "4%"}, "mean coordination number": {"bar": "missed, with an error in a change of 13% (15% among films), against a bar of 10% and 69% for predicting no change", "least_change_taken_as_resolved": "17%"}}}, "density_g_per_cm3": {"mean": 5.518, "standard_error": 0.133, "cells": 6}, "youngs_modulus_gpa": {"mean": 131.367, "standard_error": 4.762, "cells": 6}, "refractive_index": {"mean": 1.87, "standard_error": 0.028, "cells": 4}, "static_dielectric_constant": {"mean": 11.787, "standard_error": 1.022, "cells": 4}, "tauc_gap_ev": {"mean": 5.053, "standard_error": 0.077, "cells": 4}, "mean_coordination": {"mean": 5.104, "standard_error": 0.084, "cells": 6}, "mean_bond_length_angstrom": {"mean": 1.968, "standard_error": 0.013, "cells": 6}, "formation_energy_ev_per_atom": {"mean": -3.071, "standard_error": 0.008, "cells": 6}, "reuss_lower_bound_on_youngs_modulus_gpa": 122.875, "neighbours": {"Al": {"N": {"number": 0.783, "median_distance_angstrom": 1.868}, "O": {"number": 3.667, "median_distance_angstrom": 1.804}}, "Hf": {"N": {"number": 0.827, "median_distance_angstrom": 2.139}, "O": {"number": 5.333, "median_distance_angstrom": 2.111}}, "La": {"N": {"number": 0.643, "median_distance_angstrom": 2.586}, "O": {"number": 6.857, "median_distance_angstrom": 2.549}}, "N": {"Al": {"number": 1.102, "median_distance_angstrom": 1.868}, "Hf": {"number": 1.265, "median_distance_angstrom": 2.139}, "La": {"number": 0.184, "median_distance_angstrom": 2.586}, "Si": {"number": 1.02, "median_distance_angstrom": 1.703}}, "O": {"Al": {"number": 0.769, "median_distance_angstrom": 1.804}, "Hf": {"number": 1.216, "median_distance_angstrom": 2.111}, "La": {"number": 0.292, "median_distance_angstrom": 2.549}, "Si": {"number": 0.635, "median_distance_angstrom": 1.637}}, "Si": {"N": {"number": 0.781, "median_distance_angstrom": 1.703}, "O": {"number": 3.266, "median_distance_angstrom": 1.637}}}, "spectrum": {"note": "Near and below the gap it includes the defect states that so fast a quench leaves.", "photon_energy_ev": [4.1, 4.6, 5.1, 5.6, 6.1, 6.6, 7.1, 7.6, 8.1], "epsilon_2": [0.0, 0.006, 0.032, 0.203, 0.562, 1.168, 1.982, 2.533, 3.029]}, "notes_on_the_results": {"remarks": ["HSE06's highest filled and lowest empty levels at Γ, which may be a defect's, lie 4.92, 4.77, 4.78, 4.33 eV apart in the cells. It puts the six levels on each side of the gap 1.06 eV further apart, on average, than r²SCAN does.", "Tauc's line is fitted to the cells' mean r²SCAN spectrum of independent electrons, raised by that much, where α is 30,000 to 200,000 cm⁻¹. α first reaches 10,000 cm⁻¹ at 5.30 eV and 100,000 cm⁻¹ at 6.25 eV.", "The cells' own indices are 1.812, 1.916, 1.917, 1.831, and those cells' mean density is 5.519 g/cm³."]}, "run_times": ["melt and quench on the learned potential PET-MAD-S 1.6 (with VASP's single points, to correct its pressure), 6 runs (97 to 103 atoms): 7,756 to 8,860 s each on 4 vCPUs (AMD EPYC).", "r²SCAN+rVV10 relaxation in VASP, 6 runs (97 to 103 atoms): 274 to 417 s each on 16 vCPUs (AMD EPYC, Intel Xeon).", "r²SCAN response to a field in VASP, 4 runs (100 atoms): 1,355 to 2,287 s each on 16 vCPUs (AMD EPYC, Intel Xeon).", "r²SCAN+rVV10 force constants in VASP, 4 runs (100 atoms): 507 to 778 s each on 16 vCPUs (AMD EPYC, Intel Xeon).", "r²SCAN+rVV10 elastic constants in VASP, 6 runs (97 to 103 atoms): 923 to 1,635 s each on 16 vCPUs (AMD EPYC, Intel Xeon).", "HSE06 levels in VASP, 4 runs (100 atoms): 213 to 295 s each on 16 vCPUs (AMD EPYC, Intel Xeon).", "r²SCAN optical spectrum in VASP, 4 runs (100 atoms): 550 to 926 s each on 16 vCPUs (AMD EPYC)."]}